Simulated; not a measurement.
{"material": "amorphous Ge₄₉Sb₁₂Se₃₉", "nominal_atomic_percent": {"Ge": 49.0, "Sb": 12.0, "Se": 39.0}, "how_its_cells_were_made": "A learned potential (a NEP) cooled 6 melts of about 100 atoms (starting temperature 1200 K) at 0.7 K/ps, under 0.3 GPa, and another, PET-MAD, annealed them. VASP, in r²SCAN+rVV10 without spin, then relaxed each glass's atoms and volume at 0 K. The melts were cooled under a load, which was chosen to bring six trial glasses near their measured densities. So fast a quench leaves more disorder than a real glass has, and the composition may really crystallise or unmix.", "cell": "Number 2 of 6. One cell's values scatter about the glass's.", "atoms_in_the_cell": {"Ge": 49, "Sb": 12, "Se": 39}, "structure": {"method": "A learned potential's quench, last relaxed in r²SCAN+rVV10 by our DFT code.", "cubic_cell_side_angstrom": 13.869, "positions_angstrom": {"Ge": [[10.8, 5.33, 1.11], [6.14, 9.18, 5.79], [4.5, 5.47, 3.41], [5.67, 3.21, 3.16], [4.2, 9.09, 2.23], [8.59, 11.51, 13.52], [8.84, 4.6, 8.52], [2.97, 10.61, 6.18], [1.16, 10.45, 1.77], [2.01, 6.19, 0.33], [4.24, 6.78, 1.33], [0.04, 13.46, 4.49], [1.19, 2.43, 1.7], [2.74, 0.6, 1.7], [9.11, 7.54, 6.67], [12.79, 10.29, 6.23], [8.05, 3.56, 2.29], [4.93, 0.86, 2.73], [7.53, 5.61, 6.06], [12.36, 11.88, 9.52], [12.86, 3.56, 4.57], [12.77, 1.52, 1.34], [4.44, 11.53, 12.54], [10.07, 0.97, 9.21], [9.08, 4.55, 4.39], [9.73, 10.2, 1.32], [1.04, 3.27, 11.65], [7.53, 2.82, 11.81], [11.46, 6.87, 6.36], [1.37, 3.26, 4.02], [11.76, 9.4, 0.22], [5.07, 9.6, 9.01], [10.07, 13.41, 13.26], [13.45, 11.32, 13.85], [2.25, 3.79, 13.8], [12.46, 7.06, 0.28], [4.27, 4.01, 10.65], [5.95, 1.15, 9.16], [5.47, 12.76, 4.16], [11.96, 13.0, 0.95], [10.5, 12.96, 10.8], [0.98, 13.3, 12.69], [4.61, 12.53, 6.53], [7.68, 1.5, 5.71], [0.39, 6.9, 12.43], [8.4, 8.16, 8.98], [2.06, 6.52, 8.67], [6.29, 11.79, 0.46], [13.37, 10.53, 11.37]], "Sb": [[13.21, 3.32, 7.26], [11.46, 5.71, 3.93], [10.69, 11.9, 3.16], [0.37, 13.76, 9.13], [11.56, 3.2, 13.49], [5.94, 6.23, 13.19], [8.55, 9.65, 11.58], [2.24, 5.8, 4.87], [4.92, 3.51, 13.22], [2.32, 8.94, 4.15], [9.04, 1.93, 0.12], [6.49, 10.37, 2.77]], "Se": [[0.8, 11.81, 6.62], [8.58, 9.54, 5.52], [11.25, 9.02, 11.73], [6.36, 0.3, 0.88], [2.78, 9.48, 8.33], [1.99, 12.52, 2.96], [3.69, 6.3, 10.59], [3.94, 0.35, 8.14], [6.3, 6.86, 4.24], [3.08, 9.96, 0.19], [6.11, 7.69, 7.99], [5.97, 3.54, 8.97], [9.7, 2.65, 5.73], [13.38, 1.35, 11.36], [5.52, 9.44, 11.32], [8.16, 5.41, 0.71], [13.71, 5.17, 10.84], [8.55, 6.15, 10.34], [3.21, 0.23, 13.28], [7.9, 0.38, 7.89], [0.28, 6.5, 1.98], [11.88, 1.04, 7.58], [8.17, 8.49, 1.76], [5.76, 2.88, 5.6], [6.24, 11.34, 7.81], [6.57, 0.56, 11.34], [8.7, 11.65, 9.96], [3.53, 5.38, 7.04], [12.4, 10.06, 3.86], [2.49, 2.68, 9.87], [13.48, 8.11, 6.91], [1.56, 1.29, 5.45], [11.87, 1.59, 3.58], [11.01, 11.09, 7.61], [7.81, 13.43, 4.41], [1.07, 8.72, 11.08], [9.77, 3.01, 10.33], [11.54, 5.18, 8.12], [1.77, 12.1, 10.72]]}}, "density": {"method": "The volume that VASP's r²SCAN+rVV10 gave after the learned potential's quench.", "known_error": "It was about 4% under the measured density in 32 chalcogenide glasses and films.", "g_per_cm3": 5.04}, "thermal_conductivity": {"method": "Calculated by the harmonic theory of Allen and Feldman, in r²SCAN+rVV10 without spin, by our plane-wave PAW DFT code. That relaxed the cell's atoms again at its volume, to 0.003 eV/Å, and found its force constants by perturbation theory, at 300 eV and Γ. They were interpolated to 4×4×4 wavevectors. The long-ranged forces of the Born charges are left out in this cell, where the filled and empty levels at that k-point, which may be a defect's, lie within 0.5 eV, and the levels there are smeared by 0.05 eV. A mode's diffusivity sums its couplings to the others by the heat flux, and we gave that sum's delta function a Gaussian's standard deviation of 0.41 meV, which is four spacings of the lower half of the modes. The modes have Bose–Einstein statistics, and the structure is frozen at every temperature. Anharmonicity, the long free paths of sound waves, any electrons' heat and a film's interfaces are left out.", "known_error": "It usually reads low, and it failed its check on changes. For about 35 chalcogenide glasses and films at room temperature, it gave a median of about 0.75 of the measured value, and 0.6 to 1.15 for eight in ten. Most bulk selenides read about 0.7, as did Ge₂Sb₂Te₅, the best-measured film, while one laboratory's films and two Te-rich glasses mostly read high. It followed the changes among bulk Ge–Ga–Se glasses, but among like tellurides it did worse than assuming none. Other temperatures are unchecked, and many such glasses soften or crystallise below 600 K.", "cautions": ["Some of these results are doubtful; see the notes after them."], "at_300_k_w_per_m_k": 0.215, "along_x_y_and_z_at_300_k_w_per_m_k": [0.21, 0.229, 0.207], "by_temperature_w_per_m_k": {"100 K": 0.193, "150 K": 0.206, "200 K": 0.211, "250 K": 0.214, "300 K": 0.215, "400 K": 0.217, "500 K": 0.218, "600 K": 0.218}, "notes_on_the_results": {"cautions": ["In this cell, some interpolated modes away from Γ are imaginary, and are left out."]}}, "run_times": ["r²SCAN+rVV10 relaxation, perturbation theory and Allen–Feldman sums in our DFT code (100 atoms): 990 s on 16 vCPUs (AMD EPYC)."]}